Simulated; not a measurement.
{"formula": "BaTe", "space_group": "Fm-3m", "property": "an insulator's band gap by Slater's half-occupation idea, a semilocal stand-in for GW", "method": {"name": "the DFT-1/2 method, starting from the crystal as relaxed in r²SCAN+rVV10", "program": "VASP 6.6.1; Quantum ESPRESSO 7.5 for the free atoms' tabulated potentials", "run_in": "PBEsol-1/2", "in_general": "Ferreira, Marques and Teles's method (2008) adds to PBEsol the change in an atom's potential on losing half an electron, cut off to give the widest gap. It is self-consistent, without spin–orbit coupling. Against Tran and Blaha's measured gaps (2017), ours average 0.3 eV too wide for 32 semiconductors (at worst 1.0), and too narrow for five wide-gap oxides (0.5), seven wide-gap halides (1.0), and copper(I) oxide and halides (0.9). Quantum ESPRESSO's atomic code gives that change in the potential, and VASP the levels. Our own scripts trim the change, add it to the PAW data, choose the shells and radii, and find the band edges.", "caveats": ["Its base functional and its rule for d shells were kept here partly because the alternatives overshot measured gaps further, and this crystal may have been among those compared."]}, "values": {"band_gap_in_PBEsol-1/2_in_eV": 3.11, "excess_of_the_least_direct_gap_over_the_band_gap_in_PBEsol-1/2_in_eV": 0.24}, "structure": {"cell": {"a": 7.016}, "sites": [["Ba", "4a", 0, 0, 0], ["Te", "4b", 0.5, 0.5, 0.5]], "relaxed_in": "r²SCAN+rVV10", "starting_structure": "a measured one from the Crystallography Open Database"}, "notes_on_the_results": {"notes": ["Band gap in PBEsol-1/2, by VASP, on the structure that r²SCAN+rVV10 gave: 3.11 eV, indirect, from Γ to X. The least direct gap is 3.35 eV, at X.", "In plain PBEsol, the valence top's projection on the atoms' orbitals is 95% Te p. Half an electron was taken from Te 5p.", "The radius was scanned on a coarser k-mesh, where plain PBEsol gives a gap of 1.49 eV. With Te 5p's potential cut off at 2.12, 2.47 and 2.90 Å, the gap is 2.98, 3.10 and 2.76 eV, so 2.38 Å was taken, at the peak of a curve through those.", "With the correction, the projection is 95% Te p at the valence top, and 77% Ba d and 23% Te d at the conduction bottom.", "Band gap in r²SCAN+rVV10 itself, by our DFT code in the ground state: 1.91 eV, indirect, from Γ to X."]}, "run_times": {"this_calculation": ["VASP, PBEsol-1/2 ground state and band-edge search, with the coarser runs that choose the correction (2 atoms, 5×5×5 k-mesh): 33 s on 16 vCPUs (AMD EPYC)."]}}